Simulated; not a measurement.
{"material": "amorphous Si₅₃Zr₂₁La₁₄P₁₂ oxide", "nominal_atomic_percent": {"La": 4.68, "O": 66.56, "P": 4.01, "Si": 17.73, "Zr": 7.02}, "how_its_cells_were_made": "The learned potential PET-MAD-S 1.6 cooled 6 melts of about 100 atoms (starting temperature 3800 to 4200 K) at 84 to 92 K/ps, with its pressure corrected to DFT's, to 45% of their starting temperature, and then to 300 K in a few ps. VASP, in r²SCAN+rVV10 without spin, then relaxed each glass's atoms and volume at 0 K. Springs kept the hot anions from pairing. So fast a quench leaves more disorder than a real glass has, and the composition may really crystallise or unmix.", "cell": "Number 6 of 6. One cell's values scatter about the glass's.", "atoms_in_the_cell": {"La": 4, "O": 66, "P": 4, "Si": 18, "Zr": 7}, "structure": {"method": "A learned potential's quench, last relaxed in r²SCAN+rVV10 by our DFT code.", "cubic_cell_side_angstrom": 11.103, "positions_angstrom": {"La": [[4.99, 4.61, 2.53], [7.8, 6.2, 4.47], [6.49, 5.09, 9.91], [0.45, 6.95, 9.21]], "O": [[0.43, 4.53, 2.99], [9.4, 9.32, 10.99], [11.06, 0.24, 0.22], [5.35, 7.93, 1.14], [6.83, 0.59, 1.69], [0.9, 9.03, 10.54], [3.16, 6.46, 1.34], [6.65, 0.46, 4.72], [1.9, 4.34, 0.65], [10.08, 2.46, 9.01], [5.89, 2.99, 6.76], [4.49, 4.67, 11.09], [5.29, 10.23, 9.37], [9.2, 10.33, 3.3], [0.03, 9.25, 1.87], [0.35, 8.27, 6.99], [8.2, 0.44, 10.27], [1.25, 3.39, 7.78], [2.92, 8.67, 8.06], [5.05, 9.88, 2.99], [2.71, 6.26, 9.87], [7.21, 0.86, 7.3], [7.63, 4.35, 2.78], [8.58, 6.28, 8.97], [1.22, 10.74, 6.57], [2.59, 9.28, 2.5], [6.82, 9.31, 11.0], [7.05, 8.4, 3.22], [5.37, 1.66, 8.95], [5.63, 4.95, 5.02], [1.32, 2.22, 10.1], [9.97, 6.55, 4.6], [1.12, 4.54, 5.38], [8.59, 7.63, 6.82], [4.73, 0.84, 0.06], [5.14, 5.26, 7.82], [10.36, 5.9, 7.28], [2.0, 5.94, 7.33], [7.99, 5.27, 6.67], [6.9, 5.87, 1.05], [3.44, 9.31, 4.97], [3.49, 3.91, 6.37], [4.36, 7.23, 6.26], [6.75, 2.71, 0.19], [7.53, 3.1, 8.86], [0.1, 4.66, 9.86], [8.21, 9.38, 8.73], [4.96, 2.44, 2.15], [3.08, 0.52, 3.67], [0.45, 0.28, 3.4], [3.68, 9.03, 10.91], [4.67, 7.32, 3.64], [8.73, 4.36, 0.3], [7.04, 9.58, 6.33], [0.09, 9.16, 4.64], [9.64, 10.09, 6.6], [3.23, 0.45, 9.08], [0.57, 6.72, 0.5], [9.33, 5.97, 1.97], [2.18, 7.04, 4.63], [5.38, 7.47, 9.58], [4.79, 11.04, 6.57], [1.45, 2.5, 4.09], [1.78, 1.6, 1.57], [2.91, 4.45, 3.59], [10.51, 2.66, 0.72]], "P": [[8.86, 6.18, 7.49], [4.66, 0.47, 9.66], [8.15, 5.12, 1.54], [1.53, 4.04, 3.9]], "Si": [[5.82, 1.7, 1.04], [3.04, 5.35, 0.13], [0.68, 1.69, 0.38], [3.5, 10.08, 3.52], [10.76, 9.99, 3.29], [2.04, 4.4, 6.82], [1.72, 1.21, 3.13], [0.4, 3.2, 9.16], [8.38, 9.23, 7.16], [10.87, 9.76, 0.32], [8.09, 9.94, 10.24], [6.57, 2.18, 7.95], [5.53, 8.29, 2.65], [6.36, 11.07, 6.23], [5.09, 4.37, 6.42], [3.63, 7.64, 4.91], [0.07, 9.67, 6.24], [5.29, 8.71, 10.7]], "Zr": [[2.25, 8.16, 0.88], [7.25, 10.55, 3.19], [11.07, 4.9, 0.92], [3.06, 10.44, 7.35], [8.71, 2.33, 10.48], [0.44, 6.74, 5.59], [3.91, 6.94, 8.22]]}}, "density": {"method": "The volume that VASP's r²SCAN+rVV10 gave after the learned potential's quench.", "known_error": "It was 4% from the measured density (root mean square) in 45 oxide glasses and dense films.", "g_per_cm3": 3.49}, "thermal_conductivity": {"method": "Calculated by the harmonic theory of Allen and Feldman, in r²SCAN+rVV10 without spin, by our plane-wave PAW DFT code. That relaxed the cell's atoms again at its volume, to 0.003 eV/Å, and found its force constants by perturbation theory, at 500 eV and Γ. They were interpolated to 4×4×4 wavevectors, with the long-ranged forces of the Born charges. A mode's diffusivity sums its couplings to the others by the heat flux, and we gave that sum's delta function a Gaussian's standard deviation of 1.4 meV, which is four spacings of the lower half of the modes. The modes have Bose–Einstein statistics, and the structure is frozen at every temperature. Anharmonicity, the long free paths of sound waves, any electrons' heat and a film's interfaces are left out.", "known_error": "It usually reads low, and it failed its check on films. For about 55 bulk oxide glasses at room temperature, it gave a median 0.8 of the measured value, and 0.65 to 1.1 for eight in ten. About a quarter of those were measured as diffusivities, which we multiplied by our own heat capacities. For 19 oxide and nitride films the median was 0.8 too, but that range was 0.5 to 1.6, and it predicted the changes between one laboratory's films no better than assuming none. In–Zn and In–Ga–Zn oxides read 0.45 to 0.75, and no oxide of Hf or Zr could be checked. Other temperatures are nearly unchecked, and the cold values can be much lower still, as Si₃N₄'s was at 100 K.", "cautions": ["Some of these results are doubtful; see the notes after them."], "at_300_k_w_per_m_k": 0.677, "along_x_y_and_z_at_300_k_w_per_m_k": [0.705, 0.596, 0.731], "by_temperature_w_per_m_k": {"100 K": 0.372, "150 K": 0.491, "200 K": 0.573, "250 K": 0.632, "300 K": 0.677, "400 K": 0.74, "500 K": 0.779, "600 K": 0.806}, "notes_on_the_results": {"cautions": ["In this cell, some interpolated modes away from Γ are imaginary, and are left out."]}}, "dielectric_response": {"method": "Perturbation theory in r²SCAN+rVV10 by our DFT code, on a shifted 2×2×2 mesh, with the ions' part from the harmonic modes at Γ. One soft mode can dominate that part in a cell.", "known_error": "These weren't themselves checked against measurements. In 356 oxide cells both constants were a median 2% above those of a method in VASP, whose static constant erred by about 25% against measured oxides. That one was 1.6 to 1.8 times too high for five of nine films with much La or Zr, and only 0.4 to 0.6 of the four highest measured constants, those of Nb₂O₅, SrTa₂O₆, LaLuO₃ and a bismuth borate.", "electronic_dielectric_constant": 2.87, "static_dielectric_constant": 9.86, "mean_born_charges_e": {"La": 4.04, "O": -1.88, "P": 3.56, "Si": 3.44, "Zr": 4.53}}, "run_times": ["r²SCAN+rVV10 relaxation, perturbation theory with a field and Allen–Feldman sums in our DFT code (99 atoms): 609 s on 16 vCPUs (AMD EPYC)."]}